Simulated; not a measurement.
{"title": "W dissolved in Ag", "series": ["Guests in Ag, on the host's site", "W in elemental metals, on the host's site"], "method": "Plane-wave PAW DFT in our DFT code, in a neutral periodic cell of the ideal crystal, of fixed size, at 0 K, with no zero-point energy or spin–orbit coupling. The learned potential PET-MAD-S 1.6 proposed starting structures, and gives none of the values. r²SCAN relaxed them with quicker settings: a 2×2×2 k-mesh, a smearing of 0.2 eV, coarser grids, larger cores for a host's late metals, and plane waves that fade out around 390 eV. r²SCAN's energies are single points at those structures, on a 6×6×6 mesh (interpolated from a coarser one) with that cutoff at 450 eV and a search for lower electronic and magnetic states, and are extrapolated from a smearing of 0.1 eV to none. PBEsol, RPBE and optB86b-vdW gave single points on the coarse mesh, with spin only where r²SCAN has moments and with those structures stretched to each one's own lattice, and take r²SCAN's correction for the mesh.", "definitions": "A solution energy is that of putting one guest atom in the crystal, and is positive where that costs energy. The guest comes from body-centred cubic W. A removed host atom joins the host. A relaxation volume is by how much the defect would swell a free crystal, from the cell's pressure. The strain energy is roughly what that swelling would take off the solution energy, and hasn't been taken off. A route's highest saddle includes the making of any vacancy, and so is its activation energy in equilibrium, along its easiest direction. Routes and sites that aren't listed aren't compared, and may be lower.", "known_errors": "These solution energies haven't been checked against measurements. In metals, solutes' activation energies by vacancies were on average 6% off the measured ones, and their differences 74%. That misses our mark for the differences. In tests, a final mesh 1.6 times as dense moved 9 solution energies by 0.03 eV on average (0.9% of their size, and 0.06 eV at most). Cells of twice the size moved 15 solution energies by 0.05 eV on average (1.4% of their size, and 0.19 eV at most). VASP in our DFT code's place moved 9 solution energies by 0.01 eV on average (0.3% of their size, and 0.03 eV at most).", "host": {"name": "Ag", "structure": "face-centred cubic", "space_group": "Fm-3m (225)", "r²SCAN lattice constants, Å": [4.105, 4.105, 4.105], "r²SCAN bulk modulus, GPa": 104, "supercell": "108 sites, at least 12.31 Å from their images"}, "sites": {"on the Ag site": {"solution energy, eV": {"r²SCAN": 3.61, "PBEsol": 3.1, "RPBE": 3.5, "optB86b-vdW": 3.33}, "agreement": "r²SCAN, PBEsol, RPBE and optB86b-vdW put it from 3.10 to 3.61 eV, a spread of 14% of r²SCAN's value.", "in r²SCAN": {"guest's nearest atoms' distances, Å": {"Ag": [2.89, 2.89, 2.89, 2.89, 2.89, 2.89, 2.89, 2.89, 2.89, 2.89, 2.89, 2.89]}, "guest's Bader charge, e": 0.6, "guest's Bader volume, Å³": 18.1, "guest's moment, μB": 2.3, "relaxation volume, Å³": -0.2, "guest's moment in the other methods, μB": {"PBEsol": 0.71, "RPBE": 2.19, "optB86b-vdW": 1.21}, "those distances in the perfect crystal, Å": {"Ag": [2.9, 2.9, 2.9, 2.9, 2.9, 2.9, 2.9, 2.9, 2.9, 2.9, 2.9, 2.9]}, "guest's distance from the site, Å": 0.0, "largest move of a host atom, Å": 0.01, "strain energy of the fixed cell, eV": 0.0, "atoms around the guest (x y z from it, Å)": "Ag -2.04 -2.04 0.00; Ag -2.04 0.00 2.04; Ag 0.00 -2.04 2.04; Ag -2.04 2.04 0.00; Ag 2.04 -2.04 0.00; Ag 2.04 0.00 2.04; Ag -2.04 0.00 -2.05; Ag 0.00 -2.04 -2.05; Ag 2.04 0.00 -2.04; Ag 0.00 2.05 2.04; Ag 2.04 2.05 0.00; Ag 0.00 2.05 -2.04"}}}, "compared": {"each route's highest saddle over the guest on its lowest site, eV": {"by vacancies": {"r²SCAN": 1.91, "PBEsol": 2.4, "RPBE": 1.73, "optB86b-vdW": 2.21}}}, "run_times": ["r²SCAN relaxation of the perfect supercell, in our DFT code (108 atoms): 87 s on 16 vCPUs (AMD EPYC).", "r²SCAN single points at the full cutoff, on the fine mesh with a search for lower electronic states, and on the coarse mesh, in our DFT code, 2 runs (108 atoms): 39 to 44 s each on one H100.", "single points in PBEsol, RPBE, optB86b-vdW, in our DFT code, 2 runs (108 atoms): 12 to 49 s each on one H100.", "relaxations of a reference crystal or molecule in each functional, in our DFT code, 4 runs (1 atoms): 5 to 16 s each on 8 vCPUs (AMD EPYC, Intel Xeon).", "a search for single sites' forms with the learned potential PET-MAD-S 1.6, which only proposes structures (108 atoms): 112 s on 4 vCPUs (AMD EPYC).", "r²SCAN relaxations of one site, in our DFT code (108 atoms): 593 s on 8 vCPUs (AMD EPYC 9755)."]}